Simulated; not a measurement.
{"material": "amorphous SiO₂/largely crystalline HfO₂ with an oxide layer of 50% Be and 50% Mg", "family": "dipole layers between amorphous silica and largely crystalline hafnia", "design": {"dopant": "Mg", "codopant": "Be", "share": 50}, "added_cations_1e14_per_cm2": {"Be": 3.63, "Mg": 3.63}, "method": "Learned potentials made this structure. NEP89 quenched the two films, and PET-MAD relaxed them, and then, with every mass set to 25 u, melted the middle of the stack at 5000 K, held it at 3200 K for 4.5 ps, cooled it to 1400 K in 9 ps and then to 100 K, and relaxed it. r²SCAN at 500 eV (PAW, Γ point, dipole correction) then relaxed it for up to 12 steps, towards 0.12 eV/Å. Atoms tagged 0 stayed where the potentials put them, and those tagged 2 moved as one body. The undoped stacks' and crystalline oxides' values were calculated beforehand in the DFT code, with the same PAW files. A threshold shift is the vacuum step of a blank, which is the same stack with a layer of HfO₂, less this stack's.", "check_against_measurements": "This method missed its check: for six elements, differences between mean shifts were 0.32 V off, where 0.25 was allowed and predicting no change gives 0.44. That supports a large change's direction, and not its size. The other quantities are unchecked. No measured shift was compared for Be.", "limits": "There is no silicon channel, gate metal or fixed charge, and the layer was put at the interface by hand. The potentials have no explicit long-range electrostatics. PET-MAD's energies favour large dipoles more than r²SCAN's do, so it probably exaggerates differences between layers. The slab's free faces can set its gap. The melt's height is fixed by an assumed volume for each oxide, which the added thickness mostly repeats.", "note": "This is one small glass. Its step scatters from glass to glass by 0.6 to 1.2 V, depending on the layer, so only the mean of many is a prediction. A state's shares are as the DFT code divides it among the atoms, and another division would give other shares.", "zero_of_the_shifts": "The blank only adds HfO₂ to HfO₂, which should shift nothing, yet its vacuum step lies 0.26 ± 0.05 V from that of the stack with no layer, for an unknown cause. So the zero of these shifts is unsure by about that much, and those from the blank were mostly more negative than the measured ones. This layer's mean shift is negative from the blank and positive from the stack with no layer, so the calculation doesn't show which way it moves a threshold.", "threshold_shift_of_all_cells_V": {"mean": -0.134, "standard_error": 0.073, "cells": 125, "mean_from_the_stack_with_no_layer": 0.137}, "r2SCAN": {"vacuum_step_hafnia_less_silica_eV": -1.31, "slab_gap_eV": 3.911, "highest_filled_state_shares": {"Si": 0.03, "O": 0.95, "Hf": 0.0, "Be": 0.0, "Mg": 0.02}, "lowest_empty_state_shares": {"Si": 0.01, "O": 0.4, "Hf": 0.58, "Be": 0.0, "Mg": 0.01}, "threshold_shift_V": -0.832, "largest_force_left_eV_per_angstrom": 0.355, "dopants": {"Be": {"effective_coordination_number": 2.88, "oxygen_bond_angstrom": 1.536, "share_of_its_oxygens_on_Si": 0.82, "share_of_its_oxygens_on_Hf": 0.45}, "Mg": {"effective_coordination_number": 3.57, "oxygen_bond_angstrom": 2.008, "share_of_its_oxygens_on_Si": 0.67, "share_of_its_oxygens_on_Hf": 0.6}}, "Si_O_Si_bridges": 34, "oxygens_on_one_Si": 28, "O_O_bonds": 0}, "structure_from_the_learned_potentials": {"cell_angstrom": [10.5, 10.5, 28.0], "elements": "Si Si O O O Si O Si Si O O Si O O Si O O O O O O Si O O Si Si Si Si O O O Si O O O O Si O Si O O O O O Si O O O Si O O Si O Si O O Si O O O Si O Si O O O O O Si O Si O Hf O Hf O O O O O O O O O Hf Hf Hf Hf O O O O O O O Hf Hf Hf O O O O O Hf Hf O O O O Hf O Hf O O O Hf O Hf Hf O Hf O O Hf O O O O Hf Hf Hf O Hf O O O O O Hf O Hf O O O Be Mg O Be O Mg O Mg Be O O O O Be Mg O", "tags": "1101001110111000010010110100001001100010000000110111110001011111001110111111111111212121212221121122212222212222121221221212122121211121211112221111111111111111", "positions_angstrom": [[2.553, 5.434, 13.245], [5.703, 7.516, 9.624], [6.332, 1.3, 5.356], [4.764, 7.932, 14.65], [5.314, 8.679, 8.563], [4.929, 1.329, 6.209], [8.856, 7.496, 16.064], [8.475, 4.944, 10.4], [8.554, 1.442, 15.083], [9.841, 3.925, 7.083], [5.87, 5.786, 13.669], [0.632, 2.072, 13.555], [0.576, 0.415, 13.549], [1.359, 10.039, 5.602], [8.41, 9.022, 7.55], [3.289, 8.158, 5.782], [5.456, 6.79, 6.579], [8.988, 6.5, 10.086], [3.045, 9.826, 7.795], [9.927, 9.384, 7.121], [4.493, 6.589, 10.183], [8.284, 3.799, 7.544], [3.389, 1.382, 12.276], [2.314, 7.838, 18.962], [10.483, 0.13, 6.247], [5.843, 9.332, 17.954], [7.74, 1.018, 6.13], [6.879, 6.454, 7.273], [4.402, 2.863, 6.289], [0.426, 1.409, 7.118], [7.151, 1.024, 14.363], [3.821, 6.833, 6.562], [3.861, 0.31, 5.519], [6.313, 8.103, 11.008], [7.08, 3.467, 13.629], [8.003, 7.577, 6.945], [0.567, 2.962, 7.509], [3.082, 6.84, 8.04], [1.388, 9.52, 13.664], [7.867, 2.301, 7.116], [8.279, 9.181, 9.142], [9.19, 0.723, 5.376], [6.716, 6.516, 8.893], [3.444, 5.372, 5.935], [4.472, 10.071, 8.568], [1.948, 3.514, 6.934], [1.856, 2.698, 14.424], [4.024, 10.291, 10.171], [2.856, 9.693, 6.165], [4.469, 9.758, 17.214], [9.652, 4.072, 11.055], [3.328, 5.771, 9.249], [1.984, 9.589, 12.041], [10.434, 2.673, 10.637], [8.104, 3.951, 9.136], [0.556, 2.949, 9.127], [3.469, 4.04, 6.885], [3.708, 7.177, 16.912], [7.447, 10.14, 6.912], [9.75, 1.239, 10.611], [7.242, 4.966, 13.159], [4.373, 9.446, 12.724], [4.65, 2.512, 15.946], [0.837, 2.589, 12.044], [3.98, 4.497, 8.39], [5.157, 0.792, 7.743], [2.072, 5.584, 10.154], [0.375, 8.297, 13.849], [3.474, 10.417, 11.721], [7.414, 4.981, 6.848], [9.197, 8.134, 10.154], [8.84, 8.867, 11.575], [7.786, 6.98, 17.737], [8.993, 10.42, 15.496], [7.492, 1.622, 18.464], [4.754, 2.279, 14.341], [9.149, 2.891, 18.918], [0.802, 7.786, 16.844], [9.404, 8.059, 18.78], [2.569, 9.471, 14.803], [6.348, 6.007, 16.836], [9.242, 5.567, 18.054], [2.374, 9.596, 22.636], [2.455, 2.517, 19.044], [2.372, 2.911, 21.11], [2.116, 3.919, 16.198], [5.872, 8.16, 21.116], [9.699, 9.303, 17.06], [4.122, 6.757, 20.63], [3.252, 2.031, 16.659], [9.374, 9.592, 22.641], [7.622, 9.279, 20.823], [2.372, 1.535, 22.583], [9.282, 0.353, 18.332], [5.861, 2.706, 19.065], [4.124, 0.246, 22.208], [2.519, 9.002, 17.214], [10.165, 6.466, 14.55], [2.373, 6.786, 22.586], [0.623, 9.279, 20.82], [0.625, 6.758, 20.629], [0.133, 4.853, 15.689], [0.622, 4.029, 20.818], [5.872, 2.912, 21.11], [7.624, 0.245, 22.209], [2.37, 4.344, 22.637], [7.621, 6.759, 20.63], [3.289, 4.12, 12.75], [4.121, 1.508, 20.626], [7.623, 5.495, 22.209], [0.625, 1.507, 20.625], [9.373, 2.911, 21.11], [7.116, 9.046, 16.976], [5.874, 4.34, 22.639], [5.836, 7.943, 18.845], [4.122, 5.495, 22.211], [7.624, 1.507, 20.626], [5.188, 7.448, 12.675], [0.623, 5.495, 22.208], [9.373, 6.782, 22.583], [0.902, 1.214, 18.518], [4.123, 4.03, 20.822], [3.238, 6.798, 12.618], [9.373, 8.161, 21.114], [0.919, 10.299, 16.958], [4.126, 9.282, 20.819], [9.373, 1.531, 22.579], [8.553, 5.736, 13.756], [2.374, 8.162, 21.113], [4.743, 6.122, 15.632], [0.624, 0.246, 22.206], [9.673, 2.317, 14.292], [4.176, 1.367, 18.508], [0.655, 2.627, 17.052], [5.872, 9.589, 22.644], [5.722, 1.725, 16.85], [9.373, 4.342, 22.637], [2.579, 0.013, 18.694], [9.574, 3.785, 17.124], [8.266, 2.366, 16.461], [0.63, 6.601, 18.475], [5.874, 1.53, 22.578], [7.623, 4.03, 20.82], [5.87, 6.781, 22.585], [3.932, 9.117, 14.21], [10.485, 10.134, 11.253], [2.729, 5.521, 14.906], [7.435, 8.682, 12.007], [0.948, 5.788, 13.01], [1.302, 6.93, 11.237], [0.292, 8.366, 10.203], [7.294, 9.443, 14.946], [6.281, 2.241, 13.922], [1.706, 5.089, 17.835], [7.282, 5.123, 11.517], [6.084, 0.117, 18.901], [4.346, 4.121, 16.197], [3.388, 2.648, 13.209], [4.094, 6.806, 18.731], [6.888, 8.48, 13.362]]}, "structure_after_r2SCAN": {"cell_angstrom": [10.5, 10.5, 28.0], "elements": "Si Si O O O Si O Si Si O O Si O O Si O O O O O O Si O O Si Si Si Si O O O Si O O O O Si O Si O O O O O Si O O O Si O O Si O Si O O Si O O O Si O Si O O O O O Si O Si O Hf O Hf O O O O O O O O O Hf Hf Hf Hf O O O O O O O Hf Hf Hf O O O O O Hf Hf O O O O Hf O Hf O O O Hf O Hf Hf O Hf O O Hf O O O O Hf Hf Hf O Hf O O O O O Hf O Hf O O O Be Mg O Be O Mg O Mg Be O O O O Be Mg O", "tags": "1101001110111000010010110100001001100010000000110111110001011111001110111111111111212121212221121122212222212222121221221212122121211121211112221111111111111111", "positions_angstrom": [[2.569, 5.417, 13.147], [5.706, 7.52, 9.598], [6.332, 1.3, 5.356], [4.83, 7.9, 14.527], [5.314, 8.679, 8.563], [4.929, 1.329, 6.209], [8.8, 7.433, 15.891], [8.512, 4.984, 10.356], [8.51, 1.407, 14.739], [9.841, 3.925, 7.083], [5.909, 5.745, 13.568], [0.685, 2.095, 13.433], [0.649, 0.444, 13.45], [1.359, 10.039, 5.602], [8.41, 9.022, 7.55], [3.289, 8.158, 5.782], [5.456, 6.79, 6.579], [9.056, 6.509, 9.988], [3.045, 9.826, 7.795], [9.927, 9.384, 7.121], [4.508, 6.593, 10.182], [8.284, 3.799, 7.544], [3.367, 1.373, 12.199], [2.134, 7.765, 18.603], [10.483, 0.13, 6.247], [5.775, 9.23, 17.65], [7.74, 1.018, 6.13], [6.879, 6.454, 7.273], [4.402, 2.863, 6.289], [0.426, 1.409, 7.118], [7.144, 0.994, 13.946], [3.821, 6.833, 6.562], [3.861, 0.31, 5.519], [6.332, 8.15, 10.935], [7.157, 3.456, 13.43], [8.003, 7.577, 6.945], [0.567, 2.962, 7.509], [3.082, 6.84, 8.04], [1.408, 9.523, 13.541], [7.867, 2.301, 7.116], [8.279, 9.181, 9.142], [9.19, 0.723, 5.376], [6.716, 6.516, 8.893], [3.444, 5.372, 5.935], [4.472, 10.071, 8.568], [1.948, 3.514, 6.934], [1.863, 2.766, 14.303], [4.054, 10.316, 10.139], [2.856, 9.693, 6.165], [4.408, 9.687, 16.911], [9.651, 4.095, 11.05], [3.327, 5.773, 9.25], [2.026, 9.569, 11.948], [10.406, 2.695, 10.607], [8.104, 3.951, 9.136], [0.556, 2.949, 9.127], [3.469, 4.04, 6.885], [3.764, 7.128, 16.7], [7.447, 10.14, 6.912], [9.679, 1.28, 10.614], [7.325, 4.986, 13.09], [4.43, 9.45, 12.647], [4.687, 2.449, 15.689], [0.9, 2.594, 11.925], [3.98, 4.497, 8.39], [5.157, 0.792, 7.743], [2.065, 5.622, 10.15], [0.358, 8.332, 13.691], [3.504, 10.409, 11.672], [7.414, 4.981, 6.848], [9.25, 8.138, 10.103], [8.888, 8.851, 11.528], [7.69, 6.906, 17.607], [8.921, 10.39, 15.18], [7.38, 1.515, 18.077], [4.805, 2.356, 14.078], [9.011, 2.825, 18.538], [0.77, 7.618, 16.408], [9.387, 7.999, 18.468], [2.597, 9.406, 14.656], [6.428, 5.836, 16.59], [9.164, 5.456, 17.842], [2.28, 9.522, 22.237], [2.383, 2.452, 18.621], [2.278, 2.838, 20.711], [2.166, 3.841, 16.137], [5.777, 8.087, 20.717], [9.592, 9.231, 16.736], [4.028, 6.684, 20.231], [3.273, 1.903, 16.324], [9.28, 9.518, 22.242], [7.528, 9.206, 20.424], [2.277, 1.462, 22.184], [9.195, 0.287, 17.99], [5.759, 2.626, 18.669], [4.03, 0.173, 21.809], [2.486, 8.886, 16.92], [10.235, 6.53, 14.543], [2.278, 6.712, 22.187], [0.528, 9.205, 20.421], [0.531, 6.685, 20.23], [0.253, 4.946, 15.753], [0.528, 3.956, 20.419], [5.778, 2.839, 20.712], [7.529, 0.171, 21.81], [2.276, 4.27, 22.238], [7.527, 6.686, 20.231], [3.313, 4.146, 12.558], [4.027, 1.434, 20.228], [7.529, 5.422, 21.81], [0.531, 1.434, 20.226], [9.279, 2.838, 20.711], [7.077, 9.028, 16.696], [5.78, 4.267, 22.24], [5.835, 7.849, 18.517], [4.028, 5.422, 21.812], [7.53, 1.434, 20.227], [5.23, 7.398, 12.561], [0.529, 5.421, 21.809], [9.279, 6.709, 22.184], [0.819, 1.107, 18.155], [4.029, 3.956, 20.423], [3.247, 6.82, 12.584], [9.279, 8.088, 20.715], [0.841, 10.168, 16.64], [4.032, 9.208, 20.42], [9.278, 1.458, 22.18], [8.63, 5.654, 13.778], [2.28, 8.088, 20.714], [4.801, 6.041, 15.458], [0.529, 0.173, 21.807], [9.689, 2.335, 14.1], [4.117, 1.216, 18.156], [0.562, 2.615, 16.794], [5.778, 9.516, 22.246], [5.744, 1.538, 16.491], [9.279, 4.268, 22.238], [2.496, -0.077, 18.37], [9.431, 3.716, 16.786], [8.155, 2.293, 16.108], [0.533, 6.46, 18.071], [5.78, 1.456, 22.179], [7.529, 3.956, 20.421], [5.776, 6.707, 22.186], [3.969, 9.058, 14.095], [10.481, 10.168, 11.164], [2.807, 5.403, 14.8], [7.473, 8.654, 11.918], [0.971, 5.799, 12.975], [1.349, 7.008, 11.232], [0.335, 8.41, 10.128], [7.153, 9.492, 14.722], [6.301, 2.253, 13.606], [2.019, 5.144, 17.773], [7.336, 5.257, 11.464], [5.978, 0.019, 18.611], [4.4, 4.023, 16.104], [3.443, 2.692, 13.023], [3.62, 6.266, 18.407], [6.946, 8.359, 13.255]]}, "run_times": ["melt and quench of 2 cells with the learned potential PET-MAD, 64 runs (160 atoms): 2,148 to 7,943 s each on 4 vCPUs (AMD EPYC, Intel Xeon).", "r²SCAN relaxation, 126 runs (160 atoms): 101 to 791 s each on 16 vCPUs (AMD EPYC, Intel Xeon).", "HSE06 single point, 4 runs (160 atoms): 426 to 880 s each on 16 vCPUs (AMD EPYC, Intel Xeon)."]}